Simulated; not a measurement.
{"step": "CCCC* → 2 C2*", "face": "C54-TiSi₂(111)", "about": "Part of a survey of atoms and small clusters of C, B, Si and P, some with N or O, which a precursor or co-reactant might leave in the thermal atomic layer deposition of TiSi2 on itself. The slab was cut from the crystal at rev-vdW-DF2's lattice (a = 4.805, b = 8.267, c = 8.541 Å), and is 6.9 Å thick, with its lowest 42% of atoms held and Si outermost. In rev-vdW-DF2 it had the lowest surface energy of 26 endings of 9 low-index faces that aren't polar, each in its smallest cell, at chemical potentials midway between those of the film's equilibria with its two neighbouring solids. In rev-vdW-DF2's tests of this slab with Cl, CO and an adatom, a finer k-mesh than the energies' moved an energy of adsorption by up to 0.01 eV (1.1%), a wider cell (where the site was the same) by 0.006 eV (0.5%), and more held layers by 0.04 eV (3.5%), where the percentages are of those energies' mean size. The film is taken to be this form of the crystal, though it may grow in another, or be amorphous.", "method": "Plane-wave PAW DFT in our DFT code. rev-vdW-DF2 made the structures and vibrations, from starts that learned potentials proposed, and r²SCAN+rVV10, optB88-vdW and RPBE are single points on those structures. optB88-vdW is close kin to rev-vdW-DF2, so their agreement shows little, and RPBE has no dispersion, so it binds large fragments too weakly. A star marks what is adsorbed. Each fragment is alone in its cell on a clean face, where a film that grows is crowded and rough. Energies are electronic, with no zero-point energy unless they say so. The slab is Ti24Si48, with its lowest 30 atoms held, in a cell of 1.36 nm² by 20 Å, with a dipole correction. Its k-mesh is 2×2 shifted for structures and 3×3 for energies, which are extrapolated from a Gaussian smearing of 0.2 eV. Each energy had a search for lower electronic states. rev-vdW-DF2's also tested for a magnet, and the other methods have spin only where it found one. Wavenumbers are with the slab held still, so by the reduced mass the stretch of a bond to one of its atoms is too low, by up to about half where that atom is much the lighter. Reactants and products are each at their lowest found, and apart, from runs that aren't among those timed here. Atoms count as bonded within 1.22 times the sum of their covalent radii plus 0.1 Å, and hollows of different stacking aren't told apart.", "search": "The learned potential PET-MAD began 18 scans and 40 guesses with the bonds half made, and refined the lowest, which it also tried at 24 other places. Another learned potential climbed from 32 copies of the lowest tops. DFT tried 3 of the lowest paths, and a lower one may exist. Moves between sites and conformers are taken to be faster than the step. One calculator jumped between all these structures, which is the likely cause of any warning on its trajectory's energy.", "known_errors": ["Against 15 barriers of small molecules on Ru, Rh, Ir and NiAl, derived from measurements (three are those of functionals that match molecular beams, one of them RPBE), the mean absolute error was 0.41 eV (46% of the mean size) in rev-vdW-DF2, 0.50 (55%) in r²SCAN+rVV10, 0.35 (39%) in optB88-vdW and 0.16 (18%) in RPBE. On average rev-vdW-DF2 put the 7 from the gas 0.56 eV (77%) too low, the 5 splittings on the surface 0.29 eV (31%) too low and the 3 recombinations 0.28 eV (22%) too high. In rev-vdW-DF2, 29 differences between them of over 0.2 eV (0.87 on average) were 58% off, and 86% had the right sign. So rev-vdW-DF2 missed our pass mark (0.2 eV and 25%, with differences under 50% off and 85% right in sign). RPBE met it. Trends between faces are barely tested. No measured case had a halogen, a precursor or a large ligand, or was on Mo or a silicide.", "No measured case had B, Si, P, a bare cluster or a C–C scission, and the error in an energy of formation grows with each atom.", "A random 162 steps were searched again on PET-MAD alone, about three times as hard and from another seed. In rev-vdW-DF2 its top was over 0.1 eV lower (about 14% of a typical barrier) in 24, and that much higher in 11. Only 10 of the lower ones were converged saddles that lead to the products, and those were at most 0.5 eV lower.", "As a test of the program alone, VASP made r²SCAN+rVV10 single points on the same structures for 1099 steps of smaller fragments without spin. Its barriers differed from our DFT code's by a mean 0.004 eV (0.6% of their mean size), and by at most 0.03."], "outcome": "The top is a saddle that was converged on DFT's forces, with a negative curvature along its mode. DFT relaxations from its two sides gave the structures before and after it. Those could stop at 0.05 eV/Å, so either may be a shelf and no true minimum.", "top_above_the_reactants_eV": {"rev-vdW-DF2": 1.19, "r²SCAN+rVV10": 1.14, "optB88-vdW": 1.15, "RPBE": 1.16, "range": "0.05 eV, 4% of their mean size (0.05 eV without RPBE)"}, "reaction_energy_eV": {"rev-vdW-DF2": 0.14, "r²SCAN+rVV10": 0.21, "optB88-vdW": 0.31, "RPBE": 0.27, "range": "0.17 eV, 73% of their mean size (0.17 eV without RPBE)", "signs": "agree"}, "rates": {"about": "By transition-state theory, at kT/h over the highest in free energy of the top and the two sides, with no tunnelling, diffusion or count of equivalent paths. Where two fragments meet, a constant is per site, and is to be multiplied by both coverages. The adsorbate's atoms vibrate harmonically on a rigid slab, with imaginary modes and those under 50 cm⁻¹ raised to that, which understates the entropy of what is loosely bound.", "°C": [200, 300, 400], "forward": {"rev-vdW-DF2_zero_point_change_to_the_top_eV": -0.07, "rev-vdW-DF2_prefactor_over_the_top_at_300_°C_per_s": "1.3e+13", "log10_rate_constant_per_s": {"rev-vdW-DF2": [1.1, 3.2, 4.8], "r²SCAN+rVV10": [1.6, 3.7, 5.1], "optB88-vdW": [1.5, 3.6, 5.1], "RPBE": [1.4, 3.5, 5.0], "range": [0.5, 0.5, 0.3], "range_without_RPBE": [0.5, 0.5, 0.3]}}, "backward": {"rev-vdW-DF2_zero_point_change_to_the_top_eV": 0.01, "rev-vdW-DF2_prefactor_over_the_top_at_300_°C_per_s": "6.2e+12", "log10_rate_constant_per_s": {"rev-vdW-DF2": [1.5, 3.5, 4.9], "r²SCAN+rVV10": [2.7, 4.5, 5.8], "optB88-vdW": [3.7, 5.3, 6.4], "RPBE": [3.1, 4.8, 6.0], "range": [2.2, 1.8, 1.5], "range_without_RPBE": [2.2, 1.8, 1.5]}}}, "in_rev-vdW-DF2": {"apart": {"CCCC*": "C to 1 Si and 3 Ti; C to 2 Ti; C to 1 Si and 1 Ti; C to 2 Si and 1 Ti", "C2*": "C to 2 Si and 2 Ti (×2)"}, "along_the_path": {"before": {"eV_against_the_top_on_the_structures_mesh": -0.91, "parting_C2–C3_Å": 1.48, "bonded": "C to 1 Si and 2 Ti; C to 1 Si and 1 Ti (×2); C to 2 Si and 1 Ti"}, "top": {"eV_against_the_top_on_the_structures_mesh": 0.0, "parting_C2–C3_Å": 2.18, "bonded": "C to 1 Si and 2 Ti (×2); C to 1 Si and 1 Ti; C to 2 Si and 1 Ti"}, "after": {"eV_against_the_top_on_the_structures_mesh": -0.43, "parting_C2–C3_Å": 3.27, "bonded": "C to 1 Si and 2 Ti; C to 1 Si and 3 Ti; C to 1 Si and 1 Ti; C to 2 Si and 1 Ti"}}, "at_the_top": {"bonds_to_the_slab_Å": {"C1–Si(s)": [1.78], "C1–Ti(s)": [2.23, 2.3], "C2–Si(s)": [2.0], "C2–Ti(s)": [2.12, 2.28], "C3–Si(s)": [1.85], "C3–Ti(s)": [2.17], "C4–Si(s)": [1.88, 1.96], "C4–Ti(s)": [2.23]}, "own_bonds_Å": {"C1–C2": 1.34, "C3–C4": 1.39}, "bader_charge_e": -4.5, "bader_charges_e": {"C1": -1.26, "C2": -0.9, "C3": -0.94, "C4": -1.39}, "work_function_eV": {"clean": 4.68, "with_it": 4.8}, "d_band_centre_of_the_bonded_atoms_when_clean_eV": 1.1, "largest_move_of_a_slab_atom_Å": 1.08, "wavenumbers_cm-1": "262i 264 310 357 396 417 493 557 576 623 1221 1426", "structure_Å": "C1 0.00 0.00 0.20; C2 1.23 -0.49 -0.05; C3 2.20 -2.19 0.92; C4 3.57 -1.98 0.87; Ti(s) -0.14 -0.98 -1.80; Ti(s) -0.09 2.00 -0.93; Si(s) -1.77 0.21 0.18; Ti(s) 2.65 -1.62 -1.13; Si(s) 2.61 0.95 -0.22; Si(s) 1.26 -3.59 0.16; Si(s) 4.58 -3.20 -0.30; Si(s) 4.49 -0.41 0.42"}}, "notes_on_the_results": {"doubts": ["CCCC* moves an atom of the slab by 1.1 Å, so it doesn't simply lie on the face as that was cut.", "The top moves an atom of the slab by 1.08 Å, so it doesn't simply lie on the face as that was cut."]}, "run_times": ["a search for a fragment's poses with the learned potential PET-MAD (76 atoms): 766 s on 16 vCPUs (Intel Xeon).", "a search for a step's saddles with the learned potential PET-MAD (76 atoms): 927 s on 16 vCPUs (Intel Xeon).", "rev-vdW-DF2 search for a saddle and its ends in our DFT code, with the learned potential PET-MAD choosing the steps, 2 runs (76 atoms): 598 to 926 s each on 16 vCPUs (AMD EPYC, Intel Xeon).", "rev-vdW-DF2 relaxation of a slab in our DFT code (72 atoms): 25 s on 16 vCPUs (AMD EPYC).", "rev-vdW-DF2 single point on a slab in our DFT code, with a search for lower electronic states, 3 runs (72 to 76 atoms): 29 to 251 s each on 16 vCPUs (AMD EPYC).", "r²SCAN+rVV10 single point on a slab in our DFT code, with a search for lower electronic states, 2 runs (72 to 76 atoms): 90 s each on 16 vCPUs (AMD EPYC).", "optB88-vdW single point on a slab in our DFT code, with a search for lower electronic states, 2 runs (72 to 76 atoms): 30 to 40 s each on 16 vCPUs (AMD EPYC).", "RPBE single point on a slab in our DFT code, with a search for lower electronic states, 2 runs (72 to 76 atoms): 27 s each on 16 vCPUs (AMD EPYC).", "searches for saddles and their ends with a learned potential, and not DFT (76 atoms): 14 s on one shared H100.", "rev-vdW-DF2 force constants of an adsorbate by finite differences in our DFT code (76 atoms): 454 s on 16 vCPUs (Intel Xeon)."]}